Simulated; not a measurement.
{"step": "Al(CH3CH(CH2)CH3)3* → Al(CH3CH(CH2)CH3)2* + CH3CH(CH2)CH3*", "covered_by": "Sc*, 21 in the cell, or 10.3 a nm²", "abbreviations": {"CH3CH(CH2)CH3": "isobutyl, C4H9"}, "face": "Al₃Sc(111)", "about": "Part of a network of reactions for the thermal atomic layer deposition of Al3Sc on itself. The slab was cut from the crystal at rev-vdW-DF2's lattice (a = 4.094 Å), and is 7.3 Å thick, with its lowest 50% of atoms held and Al and Sc outermost. In rev-vdW-DF2 it had the lowest surface energy of 9 endings of 5 low-index faces that aren't polar, each in its smallest cell, at chemical potentials midway between those of the film's equilibria with its two neighbouring solids. In rev-vdW-DF2's tests of this slab with Cl, CO and an adatom, a finer k-mesh than the energies' moved an energy of adsorption by up to 0.03 eV (2.3%), a wider cell (where the site was the same) by 0.04 eV (2.8%), and more held layers by 0.11 eV (7.6%), where the percentages are of those energies' mean size.", "method": "Plane-wave PAW DFT in our DFT code. rev-vdW-DF2 made the structures and vibrations, from starts that learned potentials proposed, and r²SCAN+rVV10, optB88-vdW and RPBE are single points on those structures. optB88-vdW is close kin to rev-vdW-DF2, so their agreement shows little. RPBE has no dispersion, so it binds large fragments too weakly, to the slab and to each other. A star marks what is adsorbed. Energies are electronic, with no zero-point energy unless they say so. PET-MAD ran with D3 dispersion. The slab is Al84Sc28, with its lowest 56 atoms held, in a cell of 2.03 nm² by 27.5 Å, with a dipole correction. Its k-mesh is 2×2 shifted for structures and 2×2 shifted for energies, which are extrapolated from a Gaussian smearing of 0.2 eV. Each energy had a search for lower electronic states. rev-vdW-DF2's also tested for a magnet, and the other methods have spin only where it found one. But r²SCAN+rVV10, which favours magnets, was tried with spin on this layer in any case. In a bond or a structure the slab's atoms are marked (s) and the layer's (l), and z is from the slab's highest atom under the layer alone. Atoms count as bonded within 1.22 times the sum of their covalent radii plus 0.1 Å, and hollows of different stacking aren't told apart. Wavenumbers are with the slab held still, so by the reduced mass the stretch of a bond to one of its atoms is too low, by up to about half where that atom is much the lighter. The layer is held still too, so the stretch of a heavy atom's bond to one of its light atoms can be several times too low. The layer serves as the surface. Its atoms stay near their places in the lowest arrangement found in which all touch the slab, and none of the slab's moves by over about 1.8 Å. Each energy is taken against that layer alone. Whatever the equation names is added to the whole layer. Whether such a layer would form, or last at a process's temperature, isn't tested here. Each reactant and product is at its lowest found, in a cell of its own with the whole layer.", "the_layer_alone_in_rev-vdW-DF2": {"copies_by_their_bonds": {"Sc to 3 Al": 14, "Sc to 1 Sc": 7}, "contacts_of_bonding_length_between_copies": {"Sc–Sc": 63}}, "search": "The learned potential PET-MAD began 18 scans and 40 guesses with the bonds half made, and refined the lowest. DFT tried 3 of its lowest paths, and a lower one may exist. Moves between sites are taken to be faster than the step.", "known_errors": ["Against 15 barriers of small molecules on Ru, Rh, Ir and NiAl, derived from measurements (three are those of functionals that match molecular beams, one of them RPBE), the mean absolute error was 0.41 eV (46% of the mean size) in rev-vdW-DF2, 0.50 (55%) in r²SCAN+rVV10, 0.35 (39%) in optB88-vdW and 0.16 (18%) in RPBE. On average rev-vdW-DF2 put the 7 from the gas 0.56 eV (77%) too low, the 5 splittings on the surface 0.29 eV (31%) too low and the 3 recombinations 0.28 eV (22%) too high. In rev-vdW-DF2, 29 differences between them of over 0.2 eV (0.87 on average) were 58% off, and 86% had the right sign. So rev-vdW-DF2 missed our pass mark (0.2 eV and 25%, with differences under 50% off and 85% right in sign). RPBE met it. Trends between faces are barely tested. No measured case had a halogen, a precursor or a large ligand, or was on Mo or a silicide.", "In all 26 whole reactions that were checked against tabulated enthalpies (of metal halides, carbonyls and RuO₄), all four methods put the way from the gaseous precursor to the film too far uphill, by a mean 1.6 to 1.9 eV a molecule (47% to 57% of the mean size). Their spread doesn't show this error, and how it's shared among the steps is unknown.", "That check is of clean faces. Among spectators only two values were checked, water's binding among O on Ru and CO's barrier to burning among O on Rh (with 0.44 of a layer, against the measured 0.5), and the mean absolute error was 0.18 eV (20% of the mean size) in rev-vdW-DF2, 0.33 (37%) in r²SCAN+rVV10, 0.18 (21%) in optB88-vdW and 0.27 (30%) in RPBE. These are too few for a pass.", "A lower arrangement may exist. A fragment that is no step's reactant has seldom had such a start.", "Of 161 random states and tops on covered faces, a search twice as long from another seed found one lower by over 0.1 eV for 29 (18%), by 1.12 eV at most, and only a higher one for 25. It found one for 1 of the 2 that had none.", "In 14 random cases with no spin in the narrower cells, VASP's r²SCAN+rVV10 gave the saddles' heights over their two ends within 0.008 eV of this program's on average (1.0% of their mean size), and 0.04 eV at worst."], "outcome": "In DFT a rough band between a minimum of the reactants and one of the products showed no saddle above both, so the top is the highest minimum on it.", "top_above_the_reactants_eV": {"covered": {"rev-vdW-DF2": 0.33, "r²SCAN+rVV10": 0.43, "optB88-vdW": 0.31, "RPBE": 0.17, "range": "0.26 eV, 84% of their mean size (0.12 eV without RPBE)"}, "clean": {"rev-vdW-DF2": 0.26, "r²SCAN+rVV10": 0.24, "optB88-vdW": 0.3, "RPBE": 0.31}}, "top_above_the_free_molecule_eV": {"covered": {"rev-vdW-DF2": -2.88, "r²SCAN+rVV10": -3.11, "optB88-vdW": -2.97, "RPBE": -1.43, "range": "1.68 eV, 65% of their mean size (0.23 eV without RPBE)", "signs": "agree"}, "clean": {"rev-vdW-DF2": -1.31, "r²SCAN+rVV10": -1.35, "optB88-vdW": -1.39, "RPBE": 0.68}}, "rise_of_the_top_from_the_clean_face_eV": {"rev-vdW-DF2": -1.57, "r²SCAN+rVV10": -1.76, "optB88-vdW": -1.58, "RPBE": -2.11, "range": "0.54 eV, 31% of their mean size (0.19 eV without RPBE)", "signs": "agree"}, "rates": {"about": "By transition-state theory, at kT/h over the highest in free energy of the top and the two sides, with no tunnelling, diffusion or count of equivalent paths. Where two fragments meet, a constant is per site, and is to be multiplied by both coverages. The adsorbate's atoms vibrate harmonically on a rigid slab, with imaginary modes and those under 50 cm⁻¹ raised to that, which understates the entropy of what is loosely bound. They leave out the layer's own vibrations and the entropy of its arrangements. The products apart have no energy here, so no rise to them is counted.", "°C": [200, 300, 400], "forward": {"rev-vdW-DF2_zero_point_change_to_the_top_eV": -0.07, "rev-vdW-DF2_prefactor_over_the_top_at_300_°C_per_s": "6.3e+13", "log10_rate_constant_per_s": {"rev-vdW-DF2": [10.9, 11.5, 12.0], "r²SCAN+rVV10": [9.8, 10.6, 11.2], "optB88-vdW": [11.1, 11.7, 12.1], "RPBE": [12.5, 12.9, 13.1], "range": [2.7, 2.3, 1.9], "range_without_RPBE": [1.3, 1.1, 0.9]}}, "from_the_gas": {"about": "Of an ideal gas that is trapped at every collision, and then either leaves or takes this step, on 15 sites a nm².", "collisions_per_site_and_s_at_10_Pa": [5700.0, 5200.0, 4800.0], "log10_chance_per_collision": {"rev-vdW-DF2": [0.0, 0.0, 0.0], "r²SCAN+rVV10": [0.0, 0.0, 0.0], "optB88-vdW": [0.0, 0.0, 0.0], "RPBE": [0.0, 0.0, 0.0], "range": [0.0, 0.0, 0.0], "range_without_RPBE": [0.0, 0.0, 0.0]}}}, "in_rev-vdW-DF2": {"apart": {"Al(CH3CH(CH2)CH3)3*": "Al to 4 Sc; C to 1 Sc (×6); H to 1 Sc (×6)"}, "along_the_path": {"before": {"eV_against_the_top_on_the_structures_mesh": -0.32, "parting_Al1–C28_Å": 2.2, "bonded": "Al to 4 Sc; C to 1 Sc (×6); H to 1 Sc (×6)"}, "top": {"eV_against_the_top_on_the_structures_mesh": 0.0, "parting_Al1–C28_Å": 3.84, "bonded": "Al to 4 Sc; C to 1 Sc (×6); H to 1 Sc (×4)"}, "after": {"eV_against_the_top_on_the_structures_mesh": 0.0, "parting_Al1–C28_Å": 3.84, "bonded": "Al to 4 Sc; C to 1 Sc (×6); H to 1 Sc (×4)"}}, "at_the_top": {"bonds_to_the_slab_Å": {"Al1–Sc(l)": [2.67, 2.79, 2.81, 3.35], "C2–Sc(l)": [2.37], "H4–Sc(l)": [2.27], "C5–Sc(l)": [2.73], "H6–Sc(l)": [2.21], "C15–Sc(l)": [2.35], "C18–Sc(l)": [2.69], "H19–Sc(l)": [2.18], "C28–Sc(l)": [2.21], "C31–Sc(l)": [2.65], "H32–Sc(l)": [2.16]}, "own_bonds_Å": {"Al1–C2": 2.15, "C2–C5": 1.54, "C5–C7": 1.53, "C5–C11": 1.53, "Al1–C15": 2.16, "C15–C18": 1.54, "C18–H19": 1.14, "C18–C20": 1.53, "C18–C24": 1.53, "C28–C31": 1.5, "C31–H32": 1.18, "C31–C33": 1.53, "C31–C37": 1.53}, "bader_charge_e": -2.26, "bader_charges_e": {"Al1": 0.14, "C2": -0.71, "C5": 0.03, "C7": 0.02, "C11": 0.02, "C15": -0.71, "C18": 0.03, "C20": 0.02, "C24": 0.02, "C28": -0.42, "C31": 0.01, "C33": 0.02, "C37": 0.02}, "work_function_eV": {"the_layer_alone": 3.72, "with_it": 3.29}, "wavenumbers_cm-1": "41 52 54 59 67 68 71 77 82 93 104 132 132 149 177 189 224 226 228 240 241 248 263 292 313 326 332 347 374 375 385 388 414 422 507 525 528 556 606 757 789 794 839 881 892 894 930 934 943 943 944 963 965 969 973 1015 1016 1097 1130 1132 1137 1152 1153 1172 1174 1182 1242 1243 1244 1341 1347 1348 1356 1367 1367 1374 1395 1403 1407 1410 1414 1423 1426 1428 1429 1433 1435 1438 1446 1446 1452 1453 1456 2133 2499 2538 2704 2712 2910 2919 2924 2925 2926 2928 2929 2944 2957 2972 2982 2986 2988 2988 2990 2993 2993 2995 2997 3001 3014 3015", "structure_Å": "Al1 0.00 0.00 4.56; C2 1.55 -0.91 5.74; H3 0.96 -0.94 6.67; H4 1.65 -2.00 5.50; C5 2.92 -0.29 6.04; H6 3.52 -0.12 5.09; C7 3.80 -1.19 6.91; H8 3.33 -1.34 7.90; H9 4.80 -0.75 7.06; H10 3.93 -2.18 6.45; C11 2.79 1.12 6.64; H12 2.25 1.79 5.95; H13 2.25 1.08 7.60; H14 3.78 1.56 6.82; C15 -0.72 1.70 5.68; H16 -0.22 1.42 6.62; H17 -0.19 2.65 5.41; C18 -2.20 1.96 5.99; H19 -2.83 2.04 5.04; C20 -2.42 3.29 6.73; H21 -3.49 3.47 6.90; H22 -2.02 4.14 6.16; H23 -1.91 3.27 7.71; C24 -2.83 0.78 6.73; H25 -2.34 0.65 7.71; H26 -3.90 0.95 6.91; H27 -2.72 -0.15 6.16; C28 -2.28 -2.79 5.89; H29 -1.52 -2.25 6.47; H30 -3.29 -2.51 6.22; C31 -2.04 -4.27 5.80; H32 -1.94 -4.61 4.68; C33 -0.70 -4.71 6.40; H34 -0.73 -4.58 7.50; H35 0.12 -4.10 6.00; H36 -0.48 -5.77 6.18; C37 -3.21 -5.13 6.31; H38 -3.05 -6.20 6.09; H39 -4.16 -4.82 5.84; H40 -3.32 -5.00 7.40; Sc(l) -0.47 -0.62 2.00; Sc(l) 1.69 1.84 2.32; Sc(l) 2.34 -1.15 3.52; Sc(l) -1.32 2.19 3.46; Sc(l) -2.24 -2.71 3.67"}}, "doubts": ["Some of these results are doubtful; see the notes after them."], "notes_on_the_results": {"doubts": ["Al(CH3CH(CH2)CH3)3* moves an atom of the slab or the layer by 0.97 Å, so it doesn't simply lie on the face as that was cut.", "Al(CH3CH(CH2)CH3)3* has a moment in r²SCAN+rVV10 that differs from rev-vdW-DF2's by over 2 μB, so that energy may include the slab's own magnetism.", "The top moves an atom of the slab or the layer by 0.94 Å, so it doesn't simply lie on the face as that was cut.", "The top has a moment in r²SCAN+rVV10 that differs from rev-vdW-DF2's by over 2 μB, so that energy may include the slab's own magnetism.", "The layer alone has a moment in r²SCAN+rVV10 that differs from rev-vdW-DF2's by over 2 μB, so that energy may include the slab's own magnetism.", "Another path has a saddle in rev-vdW-DF2, at +0.33 eV from this top."]}, "run_times": ["a search for a fragment's layers with the learned potential PET-MAD (147 atoms): 5,693 s on 16 vCPUs (Intel Xeon).", "anneals by molecular dynamics, and relaxations with a learned potential, and not DFT (133 atoms): 142 s on one shared H100.", "relaxations with a learned potential, and not DFT (133 atoms): 1 s on one shared H100.", "rev-vdW-DF2 relaxation of a slab in our DFT code, 5 runs (133 atoms): 259 to 1,219 s each on 16 vCPUs (AMD EPYC, Intel Xeon).", "rev-vdW-DF2 single point on a slab in our DFT code, with a search for lower electronic states, 4 runs (133 to 173 atoms): 81 to 1,056 s each on 16 vCPUs (Intel Xeon).", "a search for a fragment's poses with the learned potential PET-MAD (173 atoms): 4,434 s on 16 vCPUs (Intel Xeon).", "a search for a step's saddles with the learned potential PET-MAD (173 atoms): 2,787 s on 16 vCPUs (AMD EPYC).", "rev-vdW-DF2 search for a saddle and its ends in our DFT code, with the learned potential PET-MAD choosing the steps (173 atoms): 5,039 s on 16 vCPUs (AMD EPYC).", "r²SCAN+rVV10 single point on a slab in our DFT code, with a search for lower electronic states, 4 runs (133 to 173 atoms): 181 to 8,028 s each on 16 vCPUs (AMD EPYC, Intel Xeon).", "optB88-vdW single point on a slab in our DFT code, with a search for lower electronic states, 2 runs (133 to 173 atoms): 54 to 67 s each on 16 vCPUs (AMD EPYC).", "RPBE single point on a slab in our DFT code, with a search for lower electronic states, 2 runs (133 to 173 atoms): 66 to 173 s each on 16 vCPUs (Intel Xeon).", "rev-vdW-DF2 force constants of an adsorbate by finite differences in our DFT code, 7 runs (173 atoms): 1,175 to 4,281 s each on 16 vCPUs (AMD EPYC, Intel Xeon)."]}